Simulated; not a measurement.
{"defect": "a vacancy of Si", "place": "0.8 Å into the Si₀.₇₅Ge₀.₂₅ from interface 1, strained Si₀.₇₅Ge₀.₂₅(110) under SiO₂", "stack": "SiO₂ on strained Si₀.₇₅Ge₀.₂₅(110)", "series": ["the Si vacancy in a stack of SiO₂ on strained Si₀.₇₅Ge₀.₂₅(110), by its depth at interface 1, strained Si₀.₇₅Ge₀.₂₅(110) under SiO₂"], "model": "The clean cell has 231 atoms and is 10.9 × 11.5 Å in the plane. It repeats 19 Å of Si₀.₇₅Ge₀.₂₅ and 12 Å of amorphous SiO₂, with no vacuum. In the plane the Si₀.₇₅Ge₀.₂₅ has r²SCAN's lattice constant of Si (a = 5.444 Å). The alloy has its share of Ge in each plane, at random, but its atoms that bond to the film's anions are all Si, and so are those that bear H. Its band edges are those of a 16-atom cell, which in r²SCAN lay within 0.06 eV (about 10% of the gap) of the mean of six random 64-atom ones. The film is one small, fully bonded network of about 2.3 g/cm³, which stands in for the glass. The channel's atoms with one, two and three bonds to O number 10, 1 and 0 at interface 1, and 10, 0 and 0 at interface 2. The cell has the bonds of a model of SiO₂ on Si(110). That is one of 48 networks that were annealed by switching bonds under a model of springs, with six H atoms on chosen sorts of site. The learned potential PET-MAD relaxed the lowest, and r²SCAN chose among eight for a low energy, a clean gap, a small field in the channel and a usual density. The cell was aged until 47 anneals and pushes with PET-MAD proposed nothing that r²SCAN put 0.01 eV lower. r²SCAN then relaxed its atoms and its period. A real interface has many local structures, and this is only one.", "method": "Plane-wave PAW DFT in our DFT code, with waves that fade out about a cutoff of 510 eV and end at 561, the one k-point (¼, ¼, ¼) and 0.01 eV of Gaussian smearing. The meta-GGA r²SCAN and the screened hybrid HSE06 each relaxed all the atoms, at a fixed lattice. The learned potential PET-MAD, which knows no charge, relaxed 114 starts near this site and proposed 29 forms. Rough neutral single points, and then the relaxed states' orbitals, suggested which charges could be stable with the Fermi level between about -1.6 and 2.5 eV on HSE06's scale below. No charge past ±4 was tried, nor past ±2 in a cell that differs from the clean one only by an O atom or an added H. r²SCAN relaxed the likeliest forms, and some that were built by rule, with the charge +2, +1, 0, −1, −2, −3 or −4. In each charge that it held, it also relaxed any new form among the lowest two that another learned potential found from those forms and 32 or more distortions. That search had two rounds, whose starts and forms are counted together, repeats included. The second had more and other distortions, and handed up to twice as many forms to r²SCAN. In the end each charge's Gaussian was moved across the layers from the defect's centre, by its fitted dipole over that charge and by 4 Å at most. The dipole was fitted again there, and that correction is the one used unless it gave a lower energy. The forms were then ranked again. HSE06 relaxed the lowest of them and further starts, with the charge +2, +1, 0, −1 or −2. Each charge's lowest state was then solved again, in every functional, with a free spin and a search for lower electronic states. A charge counts only if it stays at the defect. Its periodic images are removed by this study's own solution of Komsa and Pasquarello's model, with a Gaussian charge and a fitted dipole between layers of calculated permittivity, lined up at the far atoms. As a check, HSE06 relaxed each state again in a cell of twice the area, without that search. A layer's band edges are calculated apart, in the same functional on a k-mesh, and lined up by the potential at its inner atoms. They are the bulk material's, and lack a thin layer's confinement, though a monolayer's are those of the lone sheet. A crystal's have r²SCAN's shift from spin–orbit coupling, which nothing else has, and a glass's lie in the tails of its bands. No energy has vibrations or temperature.", "known_errors": "Against 10 measured levels of dangling bonds at Si and SiC under SiO₂, HSE06 was 0.58 eV off on average (28% of the gap). That failed our check, as it did no better between like cases than predicting no change. On Si its +1/0 levels were on average 0.31 eV too low (28%), and its 0/−1 levels 0.13 eV too high (12%). On SiC those of a C adatom over a second-layer C, which may not be the measured centre, were 2.01 eV too high (62%). Against 46 measured levels of main-group defects in bulk crystals, placed in the middle of such stacks' channels, HSE06 gave a value for 43, and was 0.13 eV off on average (7% of the gap). That missed our marks, but beat predicting no change between like cases. Against 24 measured levels of transition metals placed likewise, HSE06 was 0.18 eV off on average (13% of the gap). That passed our check. Against 9 measured levels in insulators, which are less surely assigned, HSE06 gave a value for 7, and was 0.54 eV off on average (8% of the insulator's calculated gap), mostly too low. That missed our marks, but beat predicting no change between like cases. Against 36 measured valence offsets at insulators, HSE06 was 0.73 eV off on average (36% of their size), mostly too low. That missed our marks, but beat predicting no change between like cases. HSE06's isotropic hyperfine couplings were a median of 22% from 9 measured ones. That missed our marks, but beat predicting no change between like cases. A 4×4 k-mesh moved r²SCAN's formation energies of seven defects by up to 0.03 eV (about 1%) in a stack on Si that is 12 Å wide, and a Si vacancy's by 0.18 eV (about 5%) in one of 11 Å. The search for forms had one round unless the method says two, and it can miss a lower one, above all in a glass. After one round, a harder search put some charge over 0.1 eV lower in r²SCAN in 18 of 70 random defects, by 0.55 eV on average (19% of those formation energies) and up to 1.3. After two, a third round did so in 8 of 50 others, by 0.47 eV on average (23% of those formation energies) and up to 1.0. A state with fewer than two unpaired electrons had our DFT code's light search for lower electronic states, and its standard one lowered none of 180 such states. In 139 defects, VASP's r²SCAN levels on the same structures differed by 0.02 eV on average (0.8% of the first layer's HSE06 gap).", "notes": ["In HSE06 these atoms have left their sites in the clean stack, by up to 2.2 Å: in charge +2, +1, −1 and −2, Si114; in charge 0, Si114 and Si120. The energies and levels of such a charge include that rearrangement.", "A cell of twice the area moves HSE06's energy of charge +2 by +0.16 eV, so the values aren't converged to better than that.", "In a cell of twice the area, charge 0 didn't stay at the defect or gave no result, so it may be bound only by the small cell.", "At a level outside the gap of Si₀.₇₅Ge₀.₂₅, one of the two charges would in time give its carrier to those bands. It stays at the defect here, since this thin cell's gap is wider or its own atoms hold it."], "conventions": "Edges, levels and orbitals count from each functional's own valence edge of Si₀.₇₅Ge₀.₂₅, where that layer comes nearest to the defect. A formation energy has the Fermi level there, and exchanges atoms with Si. A solid element has its r²SCAN structure, a dense k-mesh, and no spin unless it's Cr, Mn, Fe, Co or Ni. Atoms keep their numbers in the clean stack. The near atoms' places count from the defect's centre, with z across the layers. Each is at its periodic image nearest that, so a bond may cross the cell's edge. An IAO charge is an atom's charge in our DFT code's intrinsic atomic orbitals. A distortion includes any shift of whole layers against each other, which so small a cell can exaggerate.", "the_site_in_the_clean_stack_in_HSE06": {"atoms": [{"atom": "Si116", "bonds_angstrom": ["O 1.664", "Si 2.329", "Si 2.403", "Si 2.429"], "bond_angles_degrees": [100.7, 106.1, 106.6, 113.0, 115.2, 115.3], "iao_charge": 0.51}], "distances_between_its_neighbours_angstrom": [3.1, 3.42, 3.48, 3.8, 3.87, 4.0]}, "band_edges_eV": {"HSE06": {"Si₀.₇₅Ge₀.₂₅": {"valence": 0.0, "conduction": 0.9}, "amorphous SiO₂": {"valence": -3.81, "conduction": 3.66}}, "HISS": {"Si₀.₇₅Ge₀.₂₅": {"valence": 0.0, "conduction": 1.16}, "amorphous SiO₂": {"valence": -4.32, "conduction": 4.23}}, "TASK": {"Si₀.₇₅Ge₀.₂₅": {"valence": 0.0, "conduction": 0.82}, "amorphous SiO₂": {"valence": -3.56, "conduction": 4.94}}, "r²SCAN": {"Si₀.₇₅Ge₀.₂₅": {"valence": 0.0, "conduction": 0.55}, "amorphous SiO₂": {"valence": -3.2, "conduction": 3.16}}, "G₀W₀ from HSE06, in the bulk crystal, on HSE06's scale, with no like correction to the defect's levels": {"known_error": "G₀W₀'s edges aren't shown to be better than the hybrids'. It has no vertex terms or vibrations, its gap of Si is 1.41 eV, or 26% over the 1.12 measured at room temperature, and a start from r²SCAN made seven crystals' gaps 6 to 15% narrower.", "Si₀.₇₅Ge₀.₂₅": {"valence": -0.55, "conduction": 0.61}}}, "lowest held charges as the Fermi level rises through the gap of Si₀.₇₅Ge₀.₂₅": {"HSE06": ["0", "−1"], "HISS": ["+1", "0", "−1"], "TASK": ["0", "−1"], "r²SCAN": ["0", "−1"]}, "charge_transition_levels": [{"charges": "+2/+1", "eV": {"HSE06": -0.42, "HISS": -0.42}, "against Si₀.₇₅Ge₀.₂₅": {"under the valence edge": ["HSE06", "HISS"]}, "in_HSE06": {"both_charges_can_be_the_lowest": true, "mass_weighted_distortion_angstrom_root_u": 2.4, "from the edges of Si₀.₇₅Ge₀.₂₅, eV": {"over_valence": -0.42, "under_conduction": 1.32}, "from the edges of amorphous SiO₂, eV": {"over_valence": 3.39, "under_conduction": 4.08}, "at the fixed atoms of charge +2": {"vertical_level_eV": -0.25, "relaxation_energy_eV": 0.17}, "eV in a cell of twice the area": -0.5}}, {"charges": "+1/0", "eV": {"HSE06": -0.08, "HISS": 0.1, "TASK": -0.35, "r²SCAN": -0.21}, "against Si₀.₇₅Ge₀.₂₅": {"under the valence edge": ["HSE06", "TASK", "r²SCAN"], "in the gap": ["HISS"]}, "in_HSE06": {"both_charges_can_be_the_lowest": true, "note": "The two charges differ in their bonds, so the distortion and any relaxation energy include that rebonding, which may have a barrier.", "from the edges of Si₀.₇₅Ge₀.₂₅, eV": {"over_valence": -0.08, "under_conduction": 0.97}, "from the edges of amorphous SiO₂, eV": {"over_valence": 3.73, "under_conduction": 3.74}, "at the fixed atoms of charge +1": {"vertical_level_eV": 0.42, "relaxation_energy_eV": 0.5}}}, {"charges": "0/−1", "eV": {"HSE06": 0.62, "HISS": 0.88, "TASK": 0.34, "r²SCAN": 0.27}, "against Si₀.₇₅Ge₀.₂₅": {"in the gap": ["HSE06", "HISS", "TASK", "r²SCAN"]}, "in_HSE06": {"both_charges_can_be_the_lowest": true, "note": "The two charges differ in their bonds, so the distortion and any relaxation energy include that rebonding, which may have a barrier.", "from the edges of Si₀.₇₅Ge₀.₂₅, eV": {"over_valence": 0.62, "under_conduction": 0.27}, "from the edges of amorphous SiO₂, eV": {"over_valence": 4.43, "under_conduction": 3.04}, "at the fixed atoms of charge −1": {"vertical_level_eV": 0.21, "relaxation_energy_eV": 0.42}}}, {"charges": "−1/−2", "eV": {"HSE06": 1.22, "HISS": 1.62, "TASK": 1.15, "r²SCAN": 0.93}, "against Si₀.₇₅Ge₀.₂₅": {"over the conduction edge": ["HSE06", "HISS", "TASK", "r²SCAN"]}, "in_HSE06": {"both_charges_can_be_the_lowest": true, "mass_weighted_distortion_angstrom_root_u": 2.8, "from the edges of Si₀.₇₅Ge₀.₂₅, eV": {"over_valence": 1.22, "under_conduction": -0.32}, "from the edges of amorphous SiO₂, eV": {"over_valence": 5.03, "under_conduction": 2.44}, "at the fixed atoms of charge −2": {"vertical_level_eV": 0.82, "relaxation_energy_eV": 0.4}, "eV in a cell of twice the area": 1.16}}], "U = E(q+1) + E(q−1) − 2E(q), in eV, by q": {"+1": {"HSE06": 0.34, "HISS": 0.52}, "0": {"HSE06": 0.7, "HISS": 0.77, "TASK": 0.69, "r²SCAN": 0.48}, "−1": {"HSE06": 0.6, "HISS": 0.74, "TASK": 0.81, "r²SCAN": 0.66}}, "charge_states": [{"charge": "+2", "formation_energy_eV": {"HSE06": 2.73, "HISS": 2.71}, "in_HSE06": {"net_spin_moment_mu_B": 0, "atoms": [{"atom": "O176", "bonds_angstrom": {"Si114": 1.628, "Si142": 1.629}, "bond_angles_degrees": [137.5], "iao_charge": -0.91, "iao_charge_in_the_clean_stack": -0.89}, {"atom": "Si114", "bonds_angstrom": {"O226": 1.612, "O176": 1.628, "O179": 1.641, "Si120": 2.306}, "bond_angles_degrees": [95.5, 103.1, 108.5, 109.3, 116.2, 124.2], "iao_charge": 1.51, "iao_charge_in_the_clean_stack": 0.52}, {"atom": "Si115", "bonds_angstrom": {"O227": 1.6, "Si104": 2.315, "Si111": 2.337}, "bond_angles_degrees": [109.3, 124.7, 125.2], "iao_charge": 0.81, "iao_charge_in_the_clean_stack": 0.5}, {"atom": "Si108", "bonds_angstrom": {"Si107": 2.293, "Si96": 2.293, "Ge106": 2.346}, "bond_angles_degrees": [115.8, 118.3, 118.4], "iao_charge": 0.21, "iao_charge_in_the_clean_stack": -0.03}, {"atom": "Si103", "bonds_angstrom": {"Si97": 2.335, "Ge87": 2.368, "Si120": 2.464, "Ge105": 2.509}, "bond_angles_degrees": [97.5, 100.6, 103.3, 105.3, 109.0, 139.2], "iao_charge": 0.05, "iao_charge_in_the_clean_stack": -0.02}, {"atom": "Si120", "bonds_angstrom": {"Si114": 2.306, "Si98": 2.356, "Si110": 2.392, "Si103": 2.464}, "bond_angles_degrees": [97.7, 98.6, 106.1, 111.6, 117.2, 121.1], "iao_charge": -0.09, "iao_charge_in_the_clean_stack": 0.54}, {"atom": "O179", "bonds_angstrom": {"Si137": 1.621, "Si114": 1.641}, "bond_angles_degrees": [133.5], "iao_charge": -0.91, "iao_charge_in_the_clean_stack": -0.89}], "distances_across_the_defect_angstrom": {"O176–Si114": 1.63, "O176–Si108": 4.52, "O176–Si115": 4.68, "Si114–Si108": 4.92, "Si115–Si108": 4.96, "Si114–Si115": 5.7}, "new_bonds_angstrom": {"Si103–Si120": 2.46, "Si114–O176": 1.63, "Si114–O179": 1.64}, "broken_bonds_angstrom": {"Si103–Si114": 4.07, "Si120–O179": 3.12}, "largest_move_of_a_host_atom_angstrom": {"within 5 Å": 1.96, "beyond": 0.55}, "localised_orbitals": [{"eV": -0.17, "spin": "both", "filling": 0.0, "share_on_the_near_atoms": 0.45, "largest_shares": {"Si108": 0.36}}, {"eV": 0.28, "spin": "both", "filling": 0.0, "share_on_the_near_atoms": 0.56, "largest_shares": {"Si115": 0.35}}], "included_correction_for_periodic_images_eV": 0.1, "near_atoms_angstrom": {"O176": [0.45, -0.86, 1.66], "Si114": [-0.02, -2.38, 1.29], "Si142": [0.65, 0.04, 3.01], "Si108": [1.77, 0.13, -2.55], "O207": [1.22, 1.5, 2.6], "Si120": [-0.39, -3.13, -0.86], "Si115": [-1.65, 2.88, -0.22], "O226": [-1.53, -2.59, 1.8], "Si103": [-2.27, -2.12, -2.09], "O171": [-0.78, 0.27, 3.72], "O227": [-2.3, 2.89, 1.24], "Si104": [-2.64, 1.96, -2.1], "O170": [1.07, 3.69, 1.07], "O205": [3.17, -2.29, 0.84], "O179": [1.09, -3.44, 1.87], "Si96": [0.09, 0.11, -4.11], "Si107": [2.87, 2.1, -2.15], "Ge106": [2.96, -1.88, -2.3], "Si111": [0.26, 4.22, -0.23], "Ge105": [-3.8, -0.14, -1.93], "Si98": [1.4, -3.66, -2.29], "Ge87": [-1.19, -1.9, -4.18], "Si137": [2.69, -3.62, 1.65], "Si110": [-1.08, -5.35, -0.3], "Si97": [-3.83, -3.86, -2.22]}}, "change of HSE06's formation energy in a cell of twice the area, eV": 0.16}, {"charge": "+1", "formation_energy_eV": {"HSE06": 2.31, "HISS": 2.3, "r²SCAN": 2.46}, "in_HSE06": {"net_spin_moment_mu_B": 1, "atoms": [{"atom": "O176", "bonds_angstrom": {"Si142": 1.622, "Si114": 1.631}, "bond_angles_degrees": [138.6], "iao_charge": -0.91, "iao_charge_in_the_clean_stack": -0.89}, {"atom": "Si114", "bonds_angstrom": {"O226": 1.615, "O176": 1.631, "O179": 1.643, "Si120": 2.302}, "bond_angles_degrees": [96.4, 103.5, 107.8, 108.7, 115.7, 124.9], "iao_charge": 1.5, "iao_charge_in_the_clean_stack": 0.52}, {"atom": "Si115", "bonds_angstrom": {"O227": 1.605, "Si104": 2.311, "Si111": 2.335}, "bond_angles_degrees": [109.5, 124.8, 124.9], "iao_charge": 0.8, "iao_charge_in_the_clean_stack": 0.5}, {"atom": "Si108", "bonds_angstrom": {"Si96": 2.319, "Si107": 2.32, "Ge106": 2.378}, "bond_angles_degrees": [109.3, 110.9, 111.2], "iao_charge": -0.01, "iao_charge_in_the_clean_stack": -0.03}, {"atom": "Si103", "bonds_angstrom": {"Si97": 2.334, "Ge87": 2.368, "Si120": 2.463, "Ge105": 2.512}, "bond_angles_degrees": [97.4, 100.4, 103.2, 105.0, 109.7, 139.5], "iao_charge": 0.04, "iao_charge_in_the_clean_stack": -0.02}, {"atom": "Si120", "bonds_angstrom": {"Si114": 2.302, "Si98": 2.358, "Si110": 2.394, "Si103": 2.463}, "bond_angles_degrees": [97.7, 98.9, 106.4, 112.1, 117.0, 120.3], "iao_charge": -0.09, "iao_charge_in_the_clean_stack": 0.54}, {"atom": "O179", "bonds_angstrom": {"Si137": 1.622, "Si114": 1.643}, "bond_angles_degrees": [133.7], "iao_charge": -0.91, "iao_charge_in_the_clean_stack": -0.89}], "distances_across_the_defect_angstrom": {"O176–Si114": 1.63, "O176–Si108": 4.17, "Si114–Si108": 4.59, "Si115–Si108": 4.66, "O176–Si115": 4.67, "Si114–Si115": 5.69}, "new_bonds_angstrom": {"Si103–Si120": 2.46, "Si114–O176": 1.63, "Si114–O179": 1.64}, "broken_bonds_angstrom": {"Si103–Si114": 4.06, "Si120–O179": 3.13}, "largest_move_of_a_host_atom_angstrom": {"within 5 Å": 1.95, "beyond": 0.52}, "hirshfeld_spins": {"Si108": 0.55}, "hyperfine_couplings_MHz": [{"atom": "Si108", "isotope": "Si-29", "isotropic": -250.1, "principal_values": [-379.5, -185.9, -184.9]}, {"atom": "Si76", "isotope": "Si-29", "isotropic": -28.1, "principal_values": [-38.6, -23.4, -22.4]}, {"atom": "Si94", "isotope": "Si-29", "isotropic": -25.6, "principal_values": [-35.8, -21.0, -19.9]}, {"atom": "Si115", "isotope": "Si-29", "isotropic": -12.7, "principal_values": [-14.5, -11.8, -11.6]}], "localised_orbitals": [{"eV": 0.37, "spin": "down", "filling": 0.0, "share_on_the_near_atoms": 0.56, "largest_shares": {"Si115": 0.24, "Si108": 0.19, "Si100": 0.04, "Ge91": 0.04}}, {"eV": 0.49, "spin": "up", "filling": 0.0, "share_on_the_near_atoms": 0.57, "largest_shares": {"Si115": 0.37}}, {"eV": 0.67, "spin": "down", "filling": 0.0, "share_on_the_near_atoms": 0.48, "largest_shares": {"Si108": 0.22, "Si115": 0.15}}], "included_correction_for_periodic_images_eV": 0.05, "near_atoms_angstrom": {"O176": [0.45, -0.87, 1.66], "Si114": [-0.02, -2.38, 1.27], "Si108": [1.55, 0.11, -2.24], "Si142": [0.65, 0.04, 2.99], "O207": [1.23, 1.5, 2.61], "Si120": [-0.39, -3.13, -0.87], "Si115": [-1.64, 2.86, -0.23], "O226": [-1.53, -2.59, 1.8], "Si103": [-2.27, -2.11, -2.1], "O171": [-0.78, 0.28, 3.72], "O227": [-2.29, 2.86, 1.24], "Si104": [-2.64, 1.96, -2.11], "O170": [1.06, 3.69, 1.08], "O205": [3.21, -2.29, 0.88], "O179": [1.1, -3.44, 1.86], "Si96": [0.15, 0.11, -4.09], "Si107": [2.84, 2.04, -2.17], "Ge106": [2.92, -1.83, -2.28], "Si111": [0.26, 4.21, -0.24], "Ge105": [-3.81, -0.14, -1.94], "Si98": [1.42, -3.65, -2.29], "Ge87": [-1.17, -1.87, -4.18], "Si137": [2.69, -3.63, 1.64], "Si110": [-1.08, -5.36, -0.32], "Si97": [-3.82, -3.85, -2.23]}}, "change of HSE06's formation energy in a cell of twice the area, eV": 0.08, "higher_forms_without_the_electronic_search": {"r²SCAN": [{"eV_higher": 0.85, "net_spin_moment_mu_B": 1, "new_bonds_angstrom": {"Si114–O176": 1.67}}]}}, {"charge": "0", "formation_energy_eV": {"HSE06": 2.23, "HISS": 2.4, "r²SCAN": 2.26}, "in_HSE06": {"net_spin_moment_mu_B": 0, "atoms": [{"atom": "O176", "bonds_angstrom": {"Si142": 1.6, "Si114": 1.622}, "bond_angles_degrees": [152.0], "iao_charge": -0.92, "iao_charge_in_the_clean_stack": -0.89}, {"atom": "Si114", "bonds_angstrom": {"O226": 1.617, "O176": 1.622, "O179": 1.638, "Si120": 2.306}, "bond_angles_degrees": [104.8, 107.3, 108.9, 110.0, 112.6, 113.2], "iao_charge": 1.5, "iao_charge_in_the_clean_stack": 0.52}, {"atom": "Si115", "bonds_angstrom": {"O227": 1.65, "Si111": 2.286, "Si104": 2.361, "Si110": 2.377}, "bond_angles_degrees": [60.2, 108.1, 111.9, 115.5, 119.5, 122.6], "iao_charge": 0.5, "iao_charge_in_the_clean_stack": 0.5}, {"atom": "Si108", "bonds_angstrom": {"Si96": 2.334, "Ge106": 2.381, "Si107": 2.427, "Si120": 2.464}, "bond_angles_degrees": [85.7, 97.8, 103.5, 103.8, 112.2, 151.0], "iao_charge": 0.01, "iao_charge_in_the_clean_stack": -0.03}, {"atom": "Si103", "bonds_angstrom": {"Ge87": 2.364, "Si97": 2.369, "Si120": 2.433, "Ge105": 2.45}, "bond_angles_degrees": [88.4, 102.7, 104.0, 108.0, 123.9, 125.3], "iao_charge": 0.03, "iao_charge_in_the_clean_stack": -0.02}, {"atom": "Si110", "bonds_angstrom": {"H121": 1.484, "Si99": 2.333, "Si111": 2.339, "Si115": 2.377}, "bond_angles_degrees": [58.0, 103.7, 111.1, 117.8, 121.0, 121.1], "iao_charge": -0.05, "iao_charge_in_the_clean_stack": 0.02}, {"atom": "Si120", "bonds_angstrom": {"Si114": 2.306, "Si103": 2.433, "Si98": 2.447, "Si108": 2.464}, "bond_angles_degrees": [87.9, 109.4, 110.0, 110.2, 114.8, 121.1], "iao_charge": -0.05, "iao_charge_in_the_clean_stack": 0.54}, {"atom": "O179", "bonds_angstrom": {"Si137": 1.621, "Si114": 1.638}, "bond_angles_degrees": [134.8], "iao_charge": -0.91, "iao_charge_in_the_clean_stack": -0.89}], "distances_across_the_defect_angstrom": {"O176–Si114": 1.62, "Si114–Si108": 4.15, "O176–Si108": 4.2, "O176–Si115": 4.69, "Si115–Si108": 4.91, "Si114–Si115": 5.57}, "new_bonds_angstrom": {"Si103–Si120": 2.43, "Si108–Si120": 2.46, "Si110–Si115": 2.38, "Si114–O176": 1.62, "Si114–O179": 1.64}, "broken_bonds_angstrom": {"Si103–Si114": 3.99, "Si110–Si120": 4.7, "Si120–O179": 3.31}, "largest_move_of_a_host_atom_angstrom": {"within 5 Å": 2.16, "beyond": 0.8}, "included_correction_for_periodic_images_eV": 0.0, "near_atoms_angstrom": {"O176": [0.42, -0.85, 1.81], "Si120": [0.0, -1.93, -1.16], "Si114": [0.04, -2.27, 1.12], "Si108": [1.41, -0.2, -2.21], "Si142": [0.67, 0.07, 3.1], "Si115": [-1.71, 2.9, -0.03], "O207": [1.37, 1.47, 2.71], "O226": [-1.46, -2.75, 1.49], "Si103": [-2.22, -1.88, -2.15], "O227": [-2.31, 2.45, 1.44], "Si111": [0.39, 3.8, -0.17], "O171": [-0.75, 0.42, 3.78], "Si107": [2.72, 1.83, -2.09], "O179": [1.1, -3.42, 1.59], "Si104": [-2.62, 2.11, -2.07], "O205": [3.26, -2.25, 0.78], "O170": [1.37, 3.65, 1.12], "Si96": [0.16, 0.08, -4.17], "Ge105": [-3.77, 0.02, -2.05], "Ge106": [3.04, -1.92, -2.43], "Si98": [1.39, -3.61, -2.28], "Si137": [2.71, -3.57, 1.54], "Ge87": [-1.2, -1.86, -4.28], "Si110": [-1.44, 5.25, -0.2], "Si97": [-3.68, -3.74, -2.22], "H121": [-1.9, -5.61, 1.03], "Si99": [-2.52, -5.76, -2.2]}}, "higher_forms_without_the_electronic_search": {"HSE06": [{"eV_higher": 0.12, "net_spin_moment_mu_B": 0, "new_bonds_angstrom": {"Si103–Si120": 2.47, "Si114–O176": 1.63, "Si114–O179": 1.65}, "broken_bonds_angstrom": {"Si103–Si114": 4.05, "Si120–O179": 3.13}}], "r²SCAN": [{"eV_higher": 0.03, "net_spin_moment_mu_B": 0, "new_bonds_angstrom": {"Si103–Si120": 2.48, "Si114–O176": 1.64, "Si114–O179": 1.65}, "broken_bonds_angstrom": {"Si103–Si114": 4.06, "Si120–O179": 3.14}}, {"eV_higher": 0.78, "net_spin_moment_mu_B": 0, "new_bonds_angstrom": {"Si114–O176": 1.68}}, {"eV_higher": 1.07, "net_spin_moment_mu_B": 0, "new_bonds_angstrom": {"Si115–O176": 1.7}}, {"eV_higher": 1.51, "net_spin_moment_mu_B": 0, "new_bonds_angstrom": {"Si103–Si120": 2.47, "Si114–Si142": 2.39, "Si114–O176": 1.62, "Si114–O179": 1.66, "Si120–O176": 1.66}, "broken_bonds_angstrom": {"Si103–Si114": 4.5, "Si114–Si120": 2.87, "Si120–O179": 3.39, "Si142–O176": 3.49}}]}}, {"charge": "−1", "formation_energy_eV": {"HSE06": 2.85, "HISS": 3.28, "r²SCAN": 2.53}, "in_HSE06": {"net_spin_moment_mu_B": 1, "atoms": [{"atom": "O176", "bonds_angstrom": {"Si142": 1.608, "Si114": 1.636}, "bond_angles_degrees": [141.7], "iao_charge": -0.9, "iao_charge_in_the_clean_stack": -0.89}, {"atom": "Si114", "bonds_angstrom": {"O226": 1.623, "O176": 1.636, "O179": 1.651, "Si120": 2.3}, "bond_angles_degrees": [97.3, 103.9, 106.4, 106.6, 115.3, 127.8], "iao_charge": 1.47, "iao_charge_in_the_clean_stack": 0.52}, {"atom": "Si115", "bonds_angstrom": {"O227": 1.663, "Si111": 2.333, "Si104": 2.355}, "bond_angles_degrees": [106.0, 111.7, 117.1], "iao_charge": 0.48, "iao_charge_in_the_clean_stack": 0.5}, {"atom": "Si108", "bonds_angstrom": {"Si96": 2.349, "Si107": 2.361, "Ge106": 2.438}, "bond_angles_degrees": [97.7, 98.4, 99.4], "iao_charge": -0.25, "iao_charge_in_the_clean_stack": -0.03}, {"atom": "Si103", "bonds_angstrom": {"Si97": 2.334, "Ge87": 2.371, "Si120": 2.475, "Ge105": 2.518}, "bond_angles_degrees": [97.0, 101.6, 102.3, 103.3, 110.0, 140.8], "iao_charge": 0.03, "iao_charge_in_the_clean_stack": -0.02}, {"atom": "Si120", "bonds_angstrom": {"Si114": 2.3, "Si98": 2.358, "Si110": 2.417, "Si103": 2.475}, "bond_angles_degrees": [99.5, 100.5, 108.4, 112.1, 115.3, 118.4], "iao_charge": -0.08, "iao_charge_in_the_clean_stack": 0.54}, {"atom": "O179", "bonds_angstrom": {"Si137": 1.623, "Si114": 1.651}, "bond_angles_degrees": [133.4], "iao_charge": -0.91, "iao_charge_in_the_clean_stack": -0.89}], "distances_across_the_defect_angstrom": {"O176–Si114": 1.64, "O176–Si108": 3.77, "Si115–Si108": 3.93, "O176–Si115": 4.1, "Si114–Si108": 4.21, "Si114–Si115": 5.11}, "new_bonds_angstrom": {"Si103–Si120": 2.47, "Si114–O176": 1.64, "Si114–O179": 1.65}, "broken_bonds_angstrom": {"Si103–Si114": 4.03, "Si120–O179": 3.14}, "largest_move_of_a_host_atom_angstrom": {"within 5 Å": 1.93, "beyond": 0.61}, "hirshfeld_spins": {"Si115": 0.53}, "hyperfine_couplings_MHz": [{"atom": "Si115", "isotope": "Si-29", "isotropic": -459.1, "principal_values": [-578.9, -401.8, -396.7]}, {"atom": "Si108", "isotope": "Si-29", "isotropic": -91.3, "principal_values": [-94.1, -90.6, -89.1]}, {"atom": "O227", "isotope": "O-17", "isotropic": -35.6, "principal_values": [-54.2, -26.8, -25.8]}, {"atom": "Si100", "isotope": "Si-29", "isotropic": -33.9, "principal_values": [-38.7, -32.0, -30.9]}], "localised_orbitals": [{"eV": -0.27, "spin": "up", "filling": 1.0, "share_on_the_near_atoms": 0.38, "largest_shares": {"Si115": 0.13, "Si108": 0.09, "Si96": 0.03, "Si111": 0.03}}, {"eV": 0.03, "spin": "down", "filling": 1.0, "share_on_the_near_atoms": 0.56, "largest_shares": {"Si108": 0.34, "Si96": 0.06}}, {"eV": 0.26, "spin": "up", "filling": 1.0, "share_on_the_near_atoms": 0.65, "largest_shares": {"Si108": 0.23, "Si115": 0.21, "Ge106": 0.04, "Si96": 0.04}}], "included_correction_for_periodic_images_eV": 0.03, "near_atoms_angstrom": {"O176": [0.47, -0.89, 1.66], "Si108": [1.26, 0.13, -1.88], "Si114": [0.0, -2.39, 1.23], "Si115": [-1.38, 2.37, -0.02], "Si142": [0.68, 0.05, 2.95], "O207": [1.26, 1.51, 2.59], "Si120": [-0.4, -3.2, -0.88], "O226": [-1.51, -2.58, 1.81], "Si103": [-2.26, -2.1, -2.1], "O171": [-0.74, 0.3, 3.7], "O227": [-2.27, 2.76, 1.33], "Si104": [-2.56, 2.02, -2.02], "Ge106": [2.82, -1.7, -2.27], "Si96": [0.23, 0.13, -3.99], "Si107": [2.76, 1.93, -2.18], "O179": [1.12, -3.43, 1.85], "O205": [3.25, -2.28, 0.88], "Si111": [0.21, 4.06, -0.24], "O170": [1.17, 3.78, 1.09], "Ge105": [-3.75, -0.07, -1.97], "Si98": [1.44, -3.63, -2.28], "Ge87": [-1.13, -1.82, -4.16], "Si137": [2.72, -3.61, 1.61], "Si110": [-1.08, -5.45, -0.33], "Si97": [-3.81, -3.84, -2.26]}}, "change of HSE06's formation energy in a cell of twice the area, eV": -0.03, "higher_forms_without_the_electronic_search": {"r²SCAN": [{"eV_higher": 0.7, "net_spin_moment_mu_B": 1, "new_bonds_angstrom": {"Si114–O176": 1.69}}, {"eV_higher": 1.4, "net_spin_moment_mu_B": 1, "new_bonds_angstrom": {"Si115–O176": 1.7}}, {"eV_higher": 1.55, "net_spin_moment_mu_B": 1, "new_bonds_angstrom": {"Si103–Si120": 2.48, "Si114–Si142": 2.4, "Si114–O176": 1.61, "Si114–O179": 1.66, "Si120–O176": 1.66}, "broken_bonds_angstrom": {"Si103–Si114": 4.49, "Si114–Si120": 2.88, "Si120–O179": 3.42, "Si142–O176": 3.5}}]}}, {"charge": "−2", "formation_energy_eV": {"HSE06": 4.07, "HISS": 4.9, "r²SCAN": 3.46}, "in_HSE06": {"net_spin_moment_mu_B": 0, "atoms": [{"atom": "O176", "bonds_angstrom": {"Si142": 1.603, "Si114": 1.637}, "bond_angles_degrees": [142.9], "iao_charge": -0.9, "iao_charge_in_the_clean_stack": -0.89}, {"atom": "Si114", "bonds_angstrom": {"O226": 1.626, "O176": 1.637, "O179": 1.655, "Si120": 2.301}, "bond_angles_degrees": [97.5, 103.8, 105.3, 106.3, 115.2, 129.3], "iao_charge": 1.47, "iao_charge_in_the_clean_stack": 0.52}, {"atom": "Si115", "bonds_angstrom": {"O227": 1.719, "Si111": 2.373, "Si104": 2.414}, "bond_angles_degrees": [97.5, 97.6, 109.6], "iao_charge": 0.21, "iao_charge_in_the_clean_stack": 0.5}, {"atom": "Si108", "bonds_angstrom": {"Si96": 2.349, "Si107": 2.361, "Ge106": 2.434}, "bond_angles_degrees": [98.3, 98.8, 99.1], "iao_charge": -0.24, "iao_charge_in_the_clean_stack": -0.03}, {"atom": "Si103", "bonds_angstrom": {"Si97": 2.336, "Ge87": 2.374, "Si120": 2.479, "Ge105": 2.527}, "bond_angles_degrees": [96.7, 100.5, 102.5, 104.0, 108.9, 141.6], "iao_charge": 0.02, "iao_charge_in_the_clean_stack": -0.02}, {"atom": "Si120", "bonds_angstrom": {"Si114": 2.301, "Si98": 2.36, "Si110": 2.429, "Si103": 2.479}, "bond_angles_degrees": [100.5, 100.5, 109.9, 112.3, 114.1, 117.6], "iao_charge": -0.09, "iao_charge_in_the_clean_stack": 0.54}, {"atom": "O179", "bonds_angstrom": {"Si137": 1.623, "Si114": 1.655}, "bond_angles_degrees": [132.9], "iao_charge": -0.92, "iao_charge_in_the_clean_stack": -0.89}], "distances_across_the_defect_angstrom": {"O176–Si114": 1.64, "O176–Si108": 3.78, "O176–Si115": 3.79, "Si115–Si108": 3.87, "Si114–Si108": 4.2, "Si114–Si115": 4.79}, "new_bonds_angstrom": {"Si103–Si120": 2.48, "Si114–O176": 1.64, "Si114–O179": 1.66}, "broken_bonds_angstrom": {"Si103–Si114": 4.01, "Si120–O179": 3.14}, "largest_move_of_a_host_atom_angstrom": {"within 5 Å": 1.93, "beyond": 0.65}, "localised_orbitals": [{"eV": 0.29, "spin": "both", "filling": 1.0, "share_on_the_near_atoms": 0.62, "largest_shares": {"Si108": 0.32, "Si115": 0.07, "Si96": 0.05, "Si107": 0.05}}, {"eV": 0.85, "spin": "both", "filling": 1.0, "share_on_the_near_atoms": 0.73, "largest_shares": {"Si115": 0.36, "Si111": 0.07, "Si104": 0.07, "Si108": 0.07}}], "included_correction_for_periodic_images_eV": 0.11, "near_atoms_angstrom": {"O176": [0.5, -0.91, 1.67], "Si108": [1.27, 0.12, -1.89], "Si115": [-1.31, 2.09, 0.21], "Si114": [0.01, -2.41, 1.22], "Si142": [0.68, 0.05, 2.93], "O207": [1.3, 1.5, 2.62], "Si120": [-0.41, -3.24, -0.88], "O226": [-1.5, -2.58, 1.82], "Si103": [-2.25, -2.09, -2.08], "Si104": [-2.45, 2.05, -1.92], "O171": [-0.74, 0.31, 3.69], "O227": [-2.3, 2.86, 1.38], "Si111": [0.13, 3.92, -0.24], "Si96": [0.23, 0.13, -4.0], "Si107": [2.76, 1.92, -2.19], "Ge106": [2.83, -1.71, -2.28], "O179": [1.13, -3.45, 1.84], "O205": [3.27, -2.28, 0.87], "O170": [1.18, 3.77, 1.06], "Ge105": [-3.69, -0.02, -1.98], "Si98": [1.45, -3.65, -2.28], "Ge87": [-1.12, -1.83, -4.15], "Si137": [2.73, -3.62, 1.6], "Si110": [-1.06, -5.51, -0.34], "Si97": [-3.79, -3.84, -2.27]}}, "change of HSE06's formation energy in a cell of twice the area, eV": -0.09, "higher_forms_without_the_electronic_search": {"r²SCAN": [{"eV_higher": 0.48, "net_spin_moment_mu_B": 0, "new_bonds_angstrom": {"Si100–Si115": 2.55, "Si103–Si120": 2.46, "Si114–O176": 1.64, "Si114–O179": 1.66}, "broken_bonds_angstrom": {"Si103–Si114": 4.04, "Si120–O179": 3.16}}, {"eV_higher": 0.54, "net_spin_moment_mu_B": 0, "new_bonds_angstrom": {"Si114–O176": 1.7}}, {"eV_higher": 0.63, "net_spin_moment_mu_B": 0, "new_bonds_angstrom": {"Si114–Si157": 2.43, "Si114–O176": 1.73, "Si115–O226": 1.64}, "broken_bonds_angstrom": {"Si103–Si114": 2.75, "Si157–O226": 3.38}}, {"eV_higher": 1.49, "net_spin_moment_mu_B": 0, "new_bonds_angstrom": {"Si103–Si120": 2.48, "Si114–Si142": 2.4, "Si114–O176": 1.61, "Si114–O179": 1.66, "Si120–O176": 1.66}, "broken_bonds_angstrom": {"Si103–Si114": 4.46, "Si114–Si120": 2.89, "Si120–O179": 3.44, "Si142–O176": 3.52}}]}}], "charges_tried_and_not_held": {"TASK": {"+2": "a hole lay in the stack's own filled states, wholly or in part"}, "r²SCAN": {"+2": "a hole lay in the stack's own filled states, wholly or in part", "−3": "an electron lay in the stack's own empty states, wholly or in part", "−4": "an electron lay in the stack's own empty states, wholly or in part"}}, "agreement_of_the_functionals": {"formation_energies_of_one_sign": "5 of 5"}, "run_times": ["r²SCAN relaxation in our DFT code, 52 runs (230 to 231 atoms): 51 to 857 s each on 16 vCPUs (AMD EPYC, AMD EPYC 9755, Intel Xeon, Intel Xeon 6975P-C).", "search of the defect's forms with the learned potential PET-MAD, 2 runs (230 atoms): 632 to 692 s each on 16 vCPUs (AMD EPYC, Intel Xeon).", "r²SCAN single point with a search for lower states in our DFT code, 5 runs (230 to 231 atoms): 145 to 539 s each on 16 vCPUs (AMD EPYC, Intel Xeon).", "r²SCAN rough single points on the proposed forms in our DFT code, 8 runs (230 atoms): 38 to 147 s each on 16 vCPUs (AMD EPYC, Intel Xeon).", "relaxations with a learned potential, and not DFT, 8 runs (230 atoms): 5 to 14 s each on one shared H100.", "HSE06 relaxation in our DFT code, 9 runs (230 to 231 atoms): 279 to 2,408 s each on 16 vCPUs (AMD EPYC, AMD EPYC 9755, Intel Xeon, Intel Xeon 6975P-C).", "HSE06 single point with a search for lower states in our DFT code (231 atoms): 31 s on one H200.", "HSE06 single point with a search for lower states in our DFT code, 9 runs (230 atoms): 504 to 1,196 s each on 32 vCPUs (AMD EPYC, Intel Xeon).", "HISS single point with a search for lower states in our DFT code, 5 runs (230 atoms): 673 to 1,442 s each on 32 vCPUs (AMD EPYC, Intel Xeon).", "HISS single point with a search for lower states in our DFT code (231 atoms): 48 s on one H200.", "TASK single point with a search for lower states in our DFT code, 6 runs (230 to 231 atoms): 124 to 1,036 s each on 16 vCPUs (AMD EPYC, Intel Xeon).", "HSE06 relaxation in our DFT code (462 atoms): 39 s on one H200.", "HSE06 relaxation in our DFT code, 5 runs (461 atoms): 36 to 99 s each on one H100."]}